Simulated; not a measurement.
{"formula": "C24H20BRb", "space_group": "I-42m", "property": "electric field gradients and quadrupole couplings", "method": {"name": "r²SCAN+rVV10", "program": "dft", "known_error": "In our tests on 74 crystals, 83 quadrupole couplings of various elements lay typically 10% from the measured ones, and within 25% four times in five, though small ones can be far off."}, "notes": ["The gradients are for atoms at rest. Vzz is the tensor's principal value of largest size. A coupling is the size of eQVzz/h, for the isotope's tabulated quadrupole moment Q (Stone, IAEA, INDC(NDS)-0833, 2021). A site's number counts its element's sites in the structure's order.", "Our tests had no ²H. Where water or a CH₃, NH₃ or NH₄ group turns, a measured coupling is an average, and can be far smaller.", "The remaining notes are on the crystal's structure and ground state.", "The gap in r²SCAN+rVV10 is typically 20 to 30% too narrow, by our tests."], "structure": {"cell": {"a": 11.008, "c": 7.984}, "sites": [["Rb", "2a", 0, 0, 0], ["B", "2b", 0, 0, 0.5], ["C", "8i", 0.0824, 0.0824, 0.3729], ["C", "8i", 0.2096, 0.2096, 0.1164], ["C", "16j", 0.0395, 0.1926, 0.3065], ["C", "16j", 0.1014, 0.2554, 0.1812], ["H", "8i", 0.2571, 0.2571, 0.0168], ["H", "16j", 0.0459, 0.2292, 0.6482], ["H", "16j", 0.0644, 0.3398, 0.1328]], "relaxed_in": "r²SCAN+rVV10", "starting_structure": "a measured one from the Crystallography Open Database"}, "values": {"sites": {"Rb": {"Vzz_1e21_V_per_m2": -2.35, "asymmetry": 0.0, "isotope": "87Rb", "quadrupole_coupling_size_MHz": 7.58, "highest_NQR_line_MHz": 3.79}, "B": {"Vzz_1e21_V_per_m2": 0.041, "asymmetry": 0.0, "Vzz_axis": "along c", "isotope": "11B", "quadrupole_coupling_size_MHz": 0.04, "highest_NQR_line_MHz": 0.02}, "C1": {"Vzz_1e21_V_per_m2": 4.48, "asymmetry": 0.49}, "C2": {"Vzz_1e21_V_per_m2": 2.88, "asymmetry": 0.08}, "C3": {"Vzz_1e21_V_per_m2": 2.94, "asymmetry": 0.15}, "C4": {"Vzz_1e21_V_per_m2": 2.97, "asymmetry": 0.27}, "H1": {"Vzz_1e21_V_per_m2": 2.83, "asymmetry": 0.06, "isotope": "2H", "quadrupole_coupling_size_MHz": 0.195, "highest_NQR_line_MHz": 0.15}, "H2": {"Vzz_1e21_V_per_m2": 2.86, "asymmetry": 0.06, "isotope": "2H", "quadrupole_coupling_size_MHz": 0.198, "highest_NQR_line_MHz": 0.151}, "H3": {"Vzz_1e21_V_per_m2": 2.9, "asymmetry": 0.05, "isotope": "2H", "quadrupole_coupling_size_MHz": 0.2, "highest_NQR_line_MHz": 0.153}}}, "ground_state": {"method": "r²SCAN+rVV10", "program": "dft", "energy_above_hull_meV_per_atom": 133, "magnetic_order": "none"}, "notes_on_the_results": {"notes": ["By Löwdin's projections, B's p orbital along the axis of Vzz holds 0.77 electrons, and the two across it 0.77 each on average. These counts move charge from anions to cations, so they compare only between sites with like neighbours, and to about 0.03 electron. In our tests an imbalance of under 0.2 electron followed the gradient poorly."]}, "run_times": {"this_property": ["r²SCAN+rVV10 single point with electric field gradients (46 atoms, 96 k-points): 10 s on 16 vCPUs (AMD EPYC).", "r²SCAN+rVV10 single point (46 atoms, 96 k-points): 17 s on 16 vCPUs (AMD EPYC).", "Together these used 7.2 vCPU-minutes."]}}